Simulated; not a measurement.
{"material": "amorphous ZrSiO₄", "defect": "H in place of O", "method": "These results are calculated by density functional theory, in the hybrid HSE06 unless a key names another functional. The film is modelled by 6 periodic cells, with no surface, which were chosen from 8 for a low energy, a wide gap and few dangling bonds. First the learned potential PET-MAD-S 1.6 quenched them from the melt at about 70 K/ps, with springs to keep hot anions from pairing. r²SCAN then aged each by keeping whichever of over 100 local disturbances lowered it, and r²SCAN+rVV10 relaxed it to zero stress. Plain r²SCAN then relaxed its atoms once more. Each site is a random O atom of a cell. The film only relaxes about the defect, and isn't melted or annealed with it, so an impurity that was there during growth may be bonded otherwise. Our plane-wave PAW DFT code relaxed each charge at fixed volume and spin, first in r²SCAN (500 eV) from distorted starts and from the neighbouring charges' structures, and then in HSE06 (450 eV) from the best of those, at Γ. Spin–orbit coupling and zero-point motion are left out. Charged cells have Kumagai and Oba's correction, and vertical levels that of Gake et al., both in our own code, with the film's dielectric constants from perturbation theory in r²SCAN, at Γ in one to three of its cells.", "known_error": "In our tests, mostly on vacancies, H and main-group guests in oxides and nitrides, a site's thermodynamic level in HSE06 moved by 0.05 eV in VASP at the same structures (root mean square), by 0.2 in a cell four times as large, and by 0.2 with 60% more starts, which moved a mean of six sites by 0.1. Most hardly moved, and a few by 1 eV or more. Those starts moved HSE06's vertical levels by 0.4 eV, and formation energies in both HSE06 and r²SCAN by 0.2, apart from two sites in Si₃N₄. Where we compared them, HSE06's gaps of such cells lay from about 1.5 eV under measured ones (SiO₂ and AlN) to about 1 over (Nb₂O₅), so whether a level near an edge is in a real film's gap isn't settled.", "check_against_measurements": "In HSE06, eleven vertical levels in amorphous oxides were 0.9 eV from measured absorption, photoemission and detrapping energies (root mean square), which misses our bar of 0.6, though an absorption also has the attraction that these leave out. The error in a change was 1.2 eV, against 2.1 for predicting none. HSE06's thermodynamic levels in two silicate glasses failed against redox potentials in melts: under 80% of pairs were in order, and changes were worse than predicting none. A melt compensates each charge and these cells don't, and the errors follow the defect's charge, by about 1 eV for each unit.", "definitions": "A level is the Fermi level at which two relaxed charges are equal in energy, whatever barrier lies between them. A vertical level keeps the atoms of its first charge, and has no attraction between electron and hole. Each method's edges are its own highest filled and lowest empty levels of the same cell with nothing added. They can be tail states, and they and the film's own traps can lie on the miscoordinated atoms that a fast quench leaves. U is the level at which a charge gains an electron less that at which it loses one. It is given only at sites where every carrier is on or beside the defect, so its mean needn't be the difference of the mean levels. A carrier counts as spread if under about half of it lies in a sphere of 15 atoms' volume. So small a cell can't hold a shallow, hydrogen-like state. A state with no unpaired electron is spin-restricted. Each method has its own state of each charge, which is the lowest that it found, except that one with a spread carrier has to be 0.7 eV lower to count, and one with a carrier trapped elsewhere 0.5 eV. Charges that weren't tried can be lower, as the film itself can trap further carriers. A bond is any contact within 0.45 Å of the covalent radii's sum that no third atom bridges at over 80°. Formation energies have the Fermi level at the method's own valence edge, and exchange atoms with H₂ molecules and O₂ molecules. They leave out what the glass itself gained, where undoing the defect shows a gain. An atom's spin or share is that in its Voronoi cell.", "charges_tried": ["+1", "0", "−1"], "site": "5 of 6", "place_angstrom": [8.72, 9.48, 4.32], "bonds_of_the_O_that_was_there_in_r2scan": "Si at 1.58, Zr at 1.98 Å", "the_host_cells_atoms_by_number_of_bonds_in_r2scan": {"O": {"2": 34, "3": 36, "4": 2}, "Si": {"4": 16, "5": 2}, "Zr": {"5": 5, "6": 8, "7": 3, "8": 2}}, "structure_before_relaxing_made_from_the_r2scan_host": {"lattice_angstrom": [[11.803, -0.205, 0.02], [-0.202, 11.29, 0.054], [0.018, 0.055, 11.088]], "positions_angstrom": {"O1": [4.84, 5.66, 4.87], "O2": [3.04, 10.7, 7.77], "O3": [6.92, 8.67, 2.44], "O4": [7.75, 3.06, 1.81], "O5": [8.9, 2.7, 4.24], "O6": [6.62, 10.91, 5.34], "O7": [11.42, 4.5, 10.16], "O8": [1.6, 6.0, 0.35], "O9": [10.36, 0.57, 4.8], "O10": [9.71, 6.46, 0.41], "O11": [6.8, 9.79, 11.01], "O12": [1.65, 3.48, 7.23], "O13": [2.8, 0.0, 2.19], "O14": [5.56, 0.78, 7.35], "O15": [2.53, 6.04, 6.78], "O16": [4.6, 2.65, 2.06], "O17": [0.1, 8.46, 0.09], "O18": [9.66, 9.51, 0.78], "O19": [3.45, 1.85, 8.62], "O20": [-0.08, 5.3, 6.83], "O21": [6.94, 4.26, 6.98], "O22": [9.38, 7.53, 2.69], "O23": [0.31, 4.27, 1.89], "O24": [11.56, 6.36, 2.24], "O25": [3.39, 4.48, 8.83], "O26": [10.3, 9.24, 7.21], "O27": [2.0, 6.81, 2.85], "O28": [7.68, 6.57, 7.93], "O29": [9.44, 4.84, 2.73], "O30": [5.14, 10.77, 2.9], "O31": [6.4, 9.01, 8.49], "O32": [1.45, 2.07, 1.13], "O33": [4.17, 3.37, 6.58], "O34": [1.29, 8.64, 7.42], "O35": [7.67, 7.07, 4.68], "O36": [1.55, 6.72, 8.95], "O37": [10.91, 10.2, 9.64], "O38": [3.96, 11.21, 5.28], "O39": [0.97, 7.35, 5.25], "O40": [2.26, 9.11, 3.93], "O41": [5.67, 1.91, 4.82], "O42": [4.54, 7.78, 3.48], "O43": [0.74, 11.01, 5.52], "O44": [7.66, 1.37, 10.82], "O45": [4.85, 11.05, 9.63], "O46": [0.52, 0.98, 3.12], "O47": [11.47, 2.11, 9.38], "O48": [3.8, 9.2, 0.56], "O49": [2.64, 4.49, 2.29], "O50": [7.05, 4.51, 3.92], "O51": [8.62, 11.03, 8.54], "O52": [10.36, 7.45, 4.99], "O53": [7.32, 6.33, 1.58], "O54": [0.27, 10.95, 0.82], "O55": [6.78, 4.69, 9.61], "O56": [3.39, 8.17, 6.28], "O57": [9.96, 2.01, 0.9], "O58": [9.12, 4.36, 8.5], "O59": [11.32, 9.68, 3.53], "O60": [10.05, 2.44, 6.69], "O61": [8.86, 8.61, 9.33], "O62": [8.16, 0.5, 2.21], "O63": [6.96, 7.34, 10.33], "O64": [5.2, 5.21, 2.16], "O65": [3.73, 7.69, 8.8], "O66": [4.67, 6.9, 11.0], "O67": [11.48, 2.94, 4.62], "O68": [10.67, 6.86, 8.58], "O69": [4.23, 4.42, 11.19], "O70": [2.75, 2.14, 4.15], "O71": [1.81, 4.79, 4.79], "Si72": [9.73, 9.84, 8.59], "Si73": [7.65, 4.94, 8.26], "Si74": [3.2, 3.25, 7.83], "Si75": [4.25, 0.46, 8.34], "Si76": [2.5, 7.51, 7.68], "Si77": [9.95, 6.15, 1.97], "Si78": [5.6, 0.52, 5.74], "Si79": [1.34, 0.57, 1.73], "Si80": [8.29, 3.77, 3.19], "Si81": [4.1, 4.13, 1.69], "Si82": [11.12, 9.65, 0.08], "Si83": [11.67, -0.24, 4.31], "Si84": [10.16, 2.16, 5.12], "Si85": [7.5, 7.87, 8.85], "Si86": [8.97, 7.92, 4.28], "Si87": [8.39, 1.69, 1.14], "Si88": [1.3, 5.62, 1.9], "Si89": [1.41, 4.88, 6.36], "Zr90": [2.38, 10.02, 6.02], "Zr91": [6.99, 11.2, 9.65], "Zr92": [3.08, 6.81, 4.72], "Zr93": [0.36, 8.09, 3.58], "Zr94": [11.3, 7.53, 6.87], "Zr95": [6.24, 6.6, 3.38], "Zr96": [5.0, 8.76, 10.14], "Zr97": [8.11, 8.26, 0.83], "Zr98": [10.86, 3.55, 8.13], "Zr99": [7.22, 10.44, 3.47], "Zr100": [1.23, 3.14, 3.44], "Zr101": [3.76, 9.4, 2.48], "Zr102": [5.73, 3.96, 5.52], "Zr103": [11.62, 2.78, 11.2], "Zr104": [4.21, 1.22, 3.32], "Zr105": [3.13, 5.95, 10.06], "Zr106": [11.59, 6.54, 10.23], "Zr107": [6.14, 5.48, 0.19], "H108": [8.72, 9.48, 4.32]}}, "gap_in_hse06_ev": 5.63, "gap_in_r2scan_ev": 4.43, "levels": [{"charges": "+1/0", "above_valence_edge_in_hse06_ev": 4.69, "below_conduction_edge_in_hse06_ev": 0.93, "above_valence_edge_in_r2scan_ev": 3.84, "notes_on_hse06": ["Here a carrier lies mainly on the film's atoms beyond the defect's first neighbours at charge 0, in a trap that the film has anyway or that the defect made."]}, {"charges": "0/−1", "above_valence_edge_in_hse06_ev": 5.14, "below_conduction_edge_in_hse06_ev": 0.49, "above_valence_edge_in_r2scan_ev": 4.32, "notes_on_hse06": ["Here a carrier lies mainly on the film's atoms beyond the defect's first neighbours at charge 0 and −1, in a trap that the film has anyway or that the defect made."]}], "states_in_hse06": [{"charge": "+1", "unpaired_electrons": 0, "lowest_of_the_charges_tried_at_fermi_levels": "below 4.69 eV", "formation_energy_in_hse06_ev": 0.39, "formation_energy_in_r2scan_ev": 1.33, "correction_included_in_hse06_ev": 0.11, "bonds_of_the_added_H": "Si at 1.49, Zr at 2.29 Å", "unpaired_electrons_tried_in_either_method": [0], "starts": {"HSE06": 1, "r²SCAN": 8}, "largest_force_ev_per_angstrom": 0.006, "relaxed_positions_of_atoms_that_moved_over_0.15_angstrom": {"O3": [7.07, 8.74, 2.5], "Zr99": [7.09, 10.51, 3.33]}}, {"charge": "0", "unpaired_electrons": 1, "carriers": "some trapped elsewhere in the film", "lowest_of_the_charges_tried_at_fermi_levels": "above 4.69 eV and below 5.14 eV", "formation_energy_in_hse06_ev": 5.08, "formation_energy_in_r2scan_ev": 5.17, "bonds_of_the_added_H": "Si at 1.49, Zr at 2.46 Å", "atoms_with_most_spin": [{"atom": "Zr101", "spin": 0.38, "from_the_added_atom_angstrom": 5.6, "bonds": "O at 1.98, O at 2.07, O at 2.12, O at 2.15, O at 2.27, O at 2.79 Å"}, {"atom": "Zr93", "spin": 0.29, "from_the_added_atom_angstrom": 4.0, "bonds": "O at 1.94, O at 1.98, O at 2.12, O at 2.13, O at 2.24 Å"}], "other_minima": [{"uncorrected_energy_over_this_in_hse06_ev": 0.2, "unpaired_electrons": 1}, {"uncorrected_energy_over_this_in_hse06_ev": 0.42, "unpaired_electrons": 1}], "unpaired_electrons_tried_in_either_method": [1], "starts": {"HSE06": 3, "r²SCAN": 13}, "largest_force_ev_per_angstrom": 0.04, "relaxed_positions_of_atoms_that_moved_over_0.15_angstrom": {"O2": [3.5, 10.28, 8.0], "O3": [7.06, 8.64, 2.63], "O9": [10.4, 0.56, 4.98], "O10": [9.82, 6.5, 0.59], "O11": [7.21, 9.85, 11.3], "O12": [1.68, 3.3, 6.95], "O15": [2.41, 5.92, 6.66], "O17": [0.21, 8.48, -0.1], "O18": [9.85, 9.35, 0.93], "O19": [3.36, 1.62, 8.36], "O20": [-0.12, 5.13, 6.83], "O22": [9.43, 7.46, 2.95], "O24": [11.68, 6.42, 2.34], "O25": [3.07, 4.22, 8.9], "O26": [10.41, 9.48, 7.22], "O27": [2.16, 6.88, 2.73], "O28": [7.51, 6.64, 7.98], "O29": [9.53, 4.83, 2.86], "O30": [5.04, 10.73, 2.8], "O31": [6.31, 8.97, 8.85], "O32": [1.33, 2.07, 1.24], "O35": [7.4, 7.17, 4.81], "O37": [10.84, 10.32, 9.71], "O39": [0.82, 7.44, 5.11], "O40": [2.37, 9.21, 4.09], "O43": [0.89, 11.06, 5.65], "O45": [5.0, 11.23, 9.72], "O48": [3.65, 9.2, 0.36], "O52": [9.9, 7.24, 5.47], "O56": [3.35, 8.04, 6.21], "O58": [9.01, 4.45, 8.55], "O59": [11.21, 9.63, 3.91], "O61": [8.88, 8.68, 9.16], "O63": [7.37, 7.22, 10.48], "O65": [3.65, 7.49, 8.6], "O66": [4.77, 6.99, 10.65], "O71": [1.69, 4.81, 4.65], "Si74": [3.12, 3.12, 7.74], "Si75": [4.42, 0.41, 8.31], "Si76": [2.39, 7.36, 7.56], "Si77": [10.07, 6.15, 2.14], "Si83": [11.73, -0.23, 4.52], "Si85": [7.51, 7.87, 9.01], "Si86": [8.81, 7.82, 4.48], "Si89": [1.31, 4.74, 6.23], "Zr91": [7.11, 11.14, 9.91], "Zr93": [0.57, 8.31, 3.4], "Zr94": [11.22, 7.69, 6.84], "Zr96": [4.46, 9.0, 9.69], "Zr97": [8.24, 8.18, 0.98], "Zr98": [10.73, 3.62, 8.18], "Zr99": [6.95, 10.47, 3.29], "Zr101": [3.54, 9.27, 2.33], "H108": [8.72, 9.3, 4.52]}}, {"charge": "−1", "unpaired_electrons": 0, "carriers": "some trapped elsewhere in the film", "lowest_of_the_charges_tried_at_fermi_levels": "above 5.14 eV", "formation_energy_in_hse06_ev": 10.22, "formation_energy_in_r2scan_ev": 9.49, "correction_included_in_hse06_ev": 0.3, "bonds_of_the_added_H": "Si at 1.48 Å", "trapped_pairs": [{"what": "a pair of electrons", "mainly_on": [{"atom": "Zr101", "share": 0.34, "from_the_added_atom_angstrom": 5.9, "bonds": "O at 2.01, O at 2.13, O at 2.13, O at 2.30, O at 2.32, O at 2.56 Å"}, {"atom": "Zr93", "share": 0.32, "from_the_added_atom_angstrom": 4.0, "bonds": "O at 1.98, O at 2.03, O at 2.14, O at 2.17, O at 2.27 Å"}]}], "other_minima": [{"uncorrected_energy_over_this_in_hse06_ev": 0.14, "unpaired_electrons": 2}], "unpaired_electrons_tried_in_either_method": [0, 2], "starts": {"HSE06": 3, "r²SCAN": 20}, "largest_force_ev_per_angstrom": 0.039, "relaxed_positions_of_atoms_that_moved_over_0.15_angstrom": {"O2": [3.53, 10.28, 8.02], "O3": [7.08, 8.63, 2.65], "O6": [6.61, 10.86, 5.19], "O9": [10.41, 0.56, 5.01], "O10": [9.85, 6.48, 0.61], "O11": [7.22, 9.82, 11.31], "O12": [1.67, 3.32, 6.99], "O15": [2.44, 5.92, 6.68], "O17": [0.22, 8.48, -0.09], "O18": [9.85, 9.35, 0.9], "O19": [3.37, 1.61, 8.37], "O22": [9.43, 7.43, 2.95], "O24": [11.71, 6.4, 2.36], "O25": [3.11, 4.21, 8.91], "O26": [10.43, 9.37, 7.17], "O27": [2.21, 6.89, 2.69], "O28": [7.48, 6.61, 8.0], "O29": [9.54, 4.8, 2.86], "O30": [4.98, 10.71, 2.78], "O31": [6.35, 8.97, 8.87], "O32": [1.32, 2.06, 1.25], "O35": [7.41, 7.13, 4.82], "O39": [0.89, 7.4, 5.1], "O40": [2.43, 9.16, 4.19], "O43": [0.9, 11.07, 5.65], "O45": [5.05, 11.24, 9.72], "O48": [3.54, 9.22, 0.27], "O52": [9.91, 7.12, 5.46], "O58": [9.0, 4.43, 8.55], "O59": [11.21, 9.63, 3.91], "O61": [8.9, 8.62, 9.15], "O63": [7.39, 7.19, 10.5], "O65": [3.68, 7.46, 8.64], "O66": [4.78, 6.98, 10.71], "O71": [1.7, 4.79, 4.65], "Si74": [3.12, 3.12, 7.75], "Si75": [4.45, 0.41, 8.32], "Si76": [2.43, 7.35, 7.58], "Si77": [10.1, 6.13, 2.16], "Si83": [11.73, -0.24, 4.53], "Si85": [7.51, 7.84, 9.02], "Si86": [8.83, 7.77, 4.5], "Si89": [1.33, 4.75, 6.23], "Zr91": [7.15, 11.09, 9.9], "Zr93": [0.61, 8.36, 3.33], "Zr96": [4.46, 9.0, 9.7], "Zr97": [8.25, 8.16, 1.01], "Zr98": [10.74, 3.65, 8.19], "Zr99": [6.87, 10.47, 3.24], "Zr101": [3.36, 9.15, 2.27], "H108": [8.77, 9.25, 4.59]}}]}